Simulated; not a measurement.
{"formula": "PtGeSe", "space_group": "Pca2_1", "property": "point defect", "of": {"defect": "P on Se's site"}, "method": {"name": "r²SCAN supercell at one k-point, searched from several starting structures in PBEsol, corrected for its size, and set against HSE06's band edges", "program": "VASP 6.6.1, with our DFT code for the band edges and the permittivity, and pydefect 0.10.1 for the correction", "known_error": "Twenty-four acceptors' levels were 0.26 eV from measured ones on average, and mostly too deep; formation energies were 0.5 eV off for Schottky and Frenkel pairs, nearly all in halides, and a like calculation of neutral oxygen vacancies was 0.8 eV off."}, "notes": ["Charges from +1 to −1 were calculated, in a supercell of 48 atoms whose images lie 10.5 Å apart. There, at one mean-value k-point, away from Γ, VASP relaxed six defect structures with PBEsol, and then, with r²SCAN, the best at each charge that the defect held. A relaxation stops, often at its first step in the second functional, once it is predicted to gain under 4 meV more in the first or 8 meV in the second, and that gain is counted. One that runs out of steps may have up to 50 meV left. The size correction (after Kumagai and Oba) uses a static permittivity of 23 to 26 by axis.", "This method can miss carriers that trap themselves on low-spin Co in its oxides, so it may miss one on Pt here, and a shallow level may in truth be deep.", "Only the nearest neighbours are listed, so longer bonds may be left out."], "structure": {"cell": {"a": 6.054, "b": 6.111, "c": 6.025}, "sites": [["Pt", "4a", -0.0095, 0.2605, 0], ["Ge", "4a", 0.1177, 0.6253, 0.1212], ["Se", "4a", 0.1166, 0.1368, 0.3886]], "relaxed_in": "r²SCAN", "starting_structure": "a measured one from the Crystallography Open Database"}, "values": {"host_band_gap_eV": 0.85, "stable_charges": [0, -1], "transition_levels": [{"charges": "0/-1", "above_valence_band_eV": 0.01, "below_conduction_band_eV": 0.85, "kind": "shallow acceptor"}], "formation_energy_with_fermi_level_at_valence_band_top_eV": {"0": 1.0, "-1": 1.0}, "formation_energy_with_fermi_level_in_mid_gap_eV": 0.58, "growth_for_these_energies": {"favours_the_defect": "most", "chemical_potentials_from_elements_at_0_K_eV": {"P": -0.68, "Se": -0.83}, "in_equilibrium_with": ["elemental Ge", "solid Pt₂Ge₃ from the Materials Project", "solid PtP₂ from the Materials Project"]}}, "ground_state": {"method": "r²SCAN", "program": "our DFT code", "energy_above_hull_meV_per_atom": 0, "magnetic_order": "none"}, "notes_on_the_results": {"notes": ["Aligned by the mean electrostatic potential, HSE06's valence-band top lies 0.16 eV below r²SCAN's, and its conduction-band bottom 0.08 eV above r²SCAN's, whose gap is 0.61 eV with the supercell's settings. These values leave out spin–orbit coupling, which hardly changes the ground state's gap. Unless it is said below, a deep level stays put while those edges move, so its depth changes by that edge's shift.", "The level (0/−1) is shallow: no deeper state of its hole was found by a search that began in PBEsol, and a hydrogen-like model with a calculated band mass of 0.32 free-electron masses binds it by under 0.01 eV.", "At a charge of −1, it has 1 Ge at 2.37 Å and 3 Pt at 2.47 to 2.50 Å, where Se had 1 Ge at 2.47 Å and 3 Pt at 2.58 to 2.60 Å.", "The remaining notes are on the crystal's structure and ground state.", "At its size, the gap in r²SCAN is typically 20 to 40% too narrow, by our tests, and can be under half the real one."]}, "run_times": {"this_property": ["Our DFT code, HSE06 single point with band energies (12 atoms, 5×5×5 k-mesh, bands at 6 k-points): 4.4 min on 16 vCPUs (AMD EPYC).", "Our DFT code, HSE06 single point (12 atoms, 5×5×5 k-mesh): 2.8 min on 16 vCPUs (AMD EPYC).", "Our DFT code, r²SCAN single point with band energies (12 atoms, 5×5×5 k-mesh, bands at 4 k-points): 18 s on 4 vCPUs (AMD EPYC).", "Our DFT code, r²SCAN DFPT Γ-point phonons, permittivity and Born charges with their ground state (12 atoms, 96 k-points, 8×8×8 k-mesh for the density and further k-points of its own for the field's response): 3.2 min on 16 vCPUs (AMD EPYC).", "pydefect, finite-size charge corrections, 5 runs: 2 to 3 s each on 4 vCPUs (AMD EPYC), summing to 11 s.", "Its runs, timed or not, include those on the perfect crystal, and any on an element, but not those behind its hull of competing phases."]}}